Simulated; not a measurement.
{"step": "SiH3OC(CH3)(CHC(CH3)(O))* → acac* + SiH3*", "abbreviations": {"acac": "acetylacetonate, C5H7O2"}, "face": "CoSi(100)", "about": "Part of a network of reactions for the thermal atomic layer deposition of CoSi on itself. The slab was cut from the crystal at rev-vdW-DF2's lattice (a = 4.419 Å), and is 7.5 Å thick, with its lowest 50% of atoms held and Co and Si outermost. In rev-vdW-DF2 it had the lowest surface energy, by only 1 to 3%, of 29 endings of 6 low-index faces that aren't polar, each in its smallest cell, at chemical potentials midway between those of the film's equilibria with its two neighbouring solids. In rev-vdW-DF2's tests of this slab with Cl, CO and an adatom, a finer k-mesh than the energies' moved an energy of adsorption by up to 0.008 eV (0.5%), a wider cell (where the site was the same) by 0.005 eV (0.3%), and more held layers by 0.01 eV (0.7%), where the percentages are of those energies' mean size. The clean slab has no moment in rev-vdW-DF2, but r²SCAN+rVV10 has a magnetic state that is 20 meV an atom lower, which isn't used.", "method": "Plane-wave PAW DFT in our DFT code. rev-vdW-DF2 made the structures and vibrations, from starts that learned potentials proposed, and r²SCAN+rVV10, optB88-vdW and RPBE are single points on those structures. optB88-vdW is close kin to rev-vdW-DF2, so their agreement shows little, and RPBE has no dispersion, so it binds large fragments too weakly. A star marks what is adsorbed. Each fragment is alone in its cell on a clean face, where a film that grows is crowded and rough. Energies are electronic, with no zero-point energy unless they say so. The slab is Co48Si48, with its lowest 48 atoms held, in a cell of 1.17 nm² by 25 Å, with a dipole correction. Its k-mesh is 2×2 shifted for structures and 3×3 for energies, which are extrapolated from a Gaussian smearing of 0.2 eV. Each energy had a search for lower electronic states. rev-vdW-DF2's also tested for a magnet, and the other methods have spin only where it found one. Wavenumbers are with the slab held still, so by the reduced mass the stretch of a bond to one of its atoms is too low, by up to about half where that atom is much the lighter. Reactants and products are each at their lowest found, and apart, from runs that aren't among those timed here. For a metal complex that any cycle doses, a whole silane, H2, O2, O3 and N2O, that is only among the forms in which it lands from the gas. Free molecules and solids were relaxed in rev-vdW-DF2 too, in cells and meshes of their own, and each method has one cutoff for them and the slab. Atoms count as bonded within 1.22 times the sum of their covalent radii plus 0.1 Å, and hollows of different stacking aren't told apart.", "search": "The learned potential PET-MAD began 18 scans and 40 guesses with the bonds half made, and refined the lowest, which it also tried at 24 other places. Another learned potential climbed from 32 copies of the lowest tops. DFT tried 3 of the lowest paths, and a lower one may exist. Moves between sites and conformers are taken to be faster than the step. One calculator jumped between all these structures, which is the likely cause of any warning on its trajectory's energy.", "known_errors": ["Against 15 barriers of small molecules on Ru, Rh, Ir and NiAl, derived from measurements (three are those of functionals that match molecular beams, one of them RPBE), the mean absolute error was 0.41 eV (46% of the mean size) in rev-vdW-DF2, 0.50 (55%) in r²SCAN+rVV10, 0.35 (39%) in optB88-vdW and 0.16 (18%) in RPBE. On average rev-vdW-DF2 put the 7 from the gas 0.56 eV (77%) too low, the 5 splittings on the surface 0.29 eV (31%) too low and the 3 recombinations 0.28 eV (22%) too high. In rev-vdW-DF2, 29 differences between them of over 0.2 eV (0.87 on average) were 58% off, and 86% had the right sign. So rev-vdW-DF2 missed our pass mark (0.2 eV and 25%, with differences under 50% off and 85% right in sign). RPBE met it. Trends between faces are barely tested. No measured case had a halogen, a precursor or a large ligand, or was on Mo or a silicide.", "A random 162 steps were searched again on PET-MAD alone, about three times as hard and from another seed. In rev-vdW-DF2 its top was over 0.1 eV lower (about 14% of a typical barrier) in 24, and that much higher in 11. Only 10 of the lower ones were converged saddles that lead to the products, and those were at most 0.5 eV lower.", "As a test of the program alone, VASP made r²SCAN+rVV10 single points on the same structures for 1099 steps of smaller fragments without spin. Its barriers differed from our DFT code's by a mean 0.004 eV (0.6% of their mean size), and by at most 0.03."], "outcome": "The top is a saddle that was converged on DFT's forces, with a negative curvature along its mode. DFT relaxations from its two sides gave the structures before and after it. Those could stop at 0.05 eV/Å, so either may be a shelf and no true minimum.", "top_above_the_reactants_eV": {"rev-vdW-DF2": 1.09, "r²SCAN+rVV10": 1.17, "optB88-vdW": 1.15, "RPBE": 1.1, "range": "0.08 eV, 7% of their mean size (0.08 eV without RPBE)"}, "top_above_the_free_molecule_eV": {"rev-vdW-DF2": -1.82, "r²SCAN+rVV10": -2.13, "optB88-vdW": -1.69, "RPBE": 0.08, "range": "2.21 eV, 155% of their mean size (0.44 eV without RPBE)", "signs": "differ, but only by RPBE's"}, "reaction_energy_eV": {"rev-vdW-DF2": 0.14, "r²SCAN+rVV10": 0.07, "optB88-vdW": 0.27, "RPBE": 0.1, "range": "0.20 eV, 138% of their mean size (0.20 eV without RPBE)", "signs": "agree"}, "rates": {"about": "By transition-state theory, at kT/h over the highest in free energy of the top and the two sides, with no tunnelling, diffusion or count of equivalent paths. Where two fragments meet, a constant is per site, and is to be multiplied by both coverages. The adsorbate's atoms vibrate harmonically on a rigid slab, with imaginary modes and those under 50 cm⁻¹ raised to that, which understates the entropy of what is loosely bound.", "°C": [200, 300, 400], "forward": {"rev-vdW-DF2_zero_point_change_to_the_top_eV": -0.04, "rev-vdW-DF2_prefactor_over_the_top_at_300_°C_per_s": "2.9e+12", "log10_rate_constant_per_s": {"rev-vdW-DF2": [1.2, 3.2, 4.6], "r²SCAN+rVV10": [0.4, 2.5, 4.0], "optB88-vdW": [0.6, 2.7, 4.2], "RPBE": [1.1, 3.1, 4.5], "range": [0.8, 0.7, 0.6], "range_without_RPBE": [0.8, 0.7, 0.6]}}, "backward": {"rev-vdW-DF2_zero_point_change_to_the_top_eV": 0.01, "rev-vdW-DF2_prefactor_over_the_top_at_300_°C_per_s": "2.6e+12", "log10_rate_constant_per_s": {"rev-vdW-DF2": [2.2, 4.0, 5.3], "r²SCAN+rVV10": [0.5, 2.6, 4.1], "optB88-vdW": [2.9, 4.6, 5.7], "RPBE": [1.6, 3.5, 4.8], "range": [2.4, 2.0, 1.6], "range_without_RPBE": [2.4, 2.0, 1.6]}}, "from_the_gas": {"about": "Of an ideal gas that is trapped at every collision, and then either leaves or takes this step, on 15 sites a nm².", "collisions_per_site_and_s_at_10_Pa": [7100.0, 6400.0, 5900.0], "log10_chance_per_collision": {"rev-vdW-DF2": [0.0, 0.0, 0.0], "r²SCAN+rVV10": [0.0, 0.0, 0.0], "optB88-vdW": [0.0, 0.0, 0.0], "RPBE": [-8.2, -8.0, -7.9], "range": [8.2, 8.0, 7.9], "range_without_RPBE": [0.0, 0.0, 0.0]}}}, "in_rev-vdW-DF2": {"apart": {"SiH3OC(CH3)(CHC(CH3)(O))*": "C to 1 Co (×2); O to 1 Si; Si to 1 Co; H to 1 Co", "acac*": "O to 1 Si (×2); C to 1 Co (×2)", "SiH3*": "Si to 2 Co and 2 Si; H to 1 Co"}, "along_the_path": {"before": {"eV_against_the_top_on_the_structures_mesh": -0.57, "parting_O14–Si15_Å": 1.79, "bonded": "C to 1 Co and 1 Si; O to 1 Si (×2); C to 1 Co (×2); Si to 1 Co and 1 Si; H to 1 Co"}, "top": {"eV_against_the_top_on_the_structures_mesh": 0.0, "parting_O14–Si15_Å": 2.44, "bonded": "C to 1 Co and 1 Si (×2); O to 1 Si (×2); C to 1 Co; Si to 1 Co and 1 Si; H to 1 Co"}, "after": {"eV_against_the_top_on_the_structures_mesh": -0.41, "parting_O14–Si15_Å": 3.46, "bonded": "C to 1 Co and 1 Si (×2); O to 1 Si (×2); C to 1 Co; Si to 1 Co and 1 Si; H to 1 Co"}}, "at_the_top": {"bonds_to_the_slab_Å": {"C5–Co(s)": [2.21], "C5–Si(s)": [2.36], "O6–Si(s)": [1.73], "C7–Co(s)": [2.04], "C9–Co(s)": [2.2], "C9–Si(s)": [2.38], "O14–Si(s)": [1.78], "Si15–Co(s)": [2.16], "Si15–Si(s)": [2.67], "H17–Co(s)": [1.51]}, "own_bonds_Å": {"C1–C5": 1.5, "C5–O6": 1.39, "C5–C7": 1.42, "C7–C9": 1.42, "C9–C10": 1.5, "C9–O14": 1.41, "Si15–H16": 1.5, "Si15–H17": 1.89, "Si15–H18": 1.5}, "bader_charge_e": -1.28, "bader_charges_e": {"C1": 0.04, "C5": 0.4, "O6": -1.29, "C7": -0.08, "C9": 0.36, "C10": 0.04, "O14": -1.29, "Si15": 1.84}, "work_function_eV": {"clean": 4.79, "with_it": 4.32}, "d_band_centre_of_the_bonded_atoms_when_clean_eV": -1.05, "largest_move_of_a_slab_atom_Å": 0.33, "wavenumbers_cm-1": "177i 93 102 121 135 153 178 190 193 282 292 325 349 366 385 410 482 488 507 527 549 572 612 616 731 766 831 887 949 960 973 983 997 1067 1152 1251 1329 1342 1355 1394 1410 1418 1439 1481 1903 2066 2117 2919 2922 2994 3009 3033 3058 3082", "structure_Å": "C1 0.00 0.00 2.71; H2 -0.04 -0.27 3.78; H3 0.90 -0.46 2.27; H4 0.09 1.09 2.62; C5 -1.22 -0.57 2.04; O6 -1.11 -1.94 1.79; C7 -2.56 -0.13 2.14; H8 -3.34 -0.89 2.15; C9 -2.96 1.23 2.10; C10 -2.37 2.41 2.82; H11 -2.59 3.34 2.28; H12 -2.85 2.47 3.81; H13 -1.29 2.33 2.96; O14 -4.35 1.37 1.88; Si15 -5.94 3.22 1.90; H16 -6.96 2.15 2.22; H17 -4.43 4.12 1.21; H18 -5.62 3.91 3.19; Si(s) -0.95 -1.86 0.08; Co(s) -2.02 0.47 0.27; Si(s) -4.24 1.46 0.11; Si(s) -7.31 4.63 0.09; Co(s) -5.09 3.60 -0.05"}}, "doubts": ["Some of these results are doubtful; see the notes after them."], "notes_on_the_results": {"doubts": ["On PET-MAD the molecule broke as it landed in 48 of 112 tries, so it probably also has a faster way to split than this one."]}, "run_times": ["a search for a fragment's poses with the learned potential PET-MAD (114 atoms): 2,193 s on 16 vCPUs (AMD EPYC).", "a search for a step's saddles with the learned potential PET-MAD (114 atoms): 2,052 s on 16 vCPUs (Intel Xeon).", "rev-vdW-DF2 search for a saddle and its ends in our DFT code, with the learned potential PET-MAD choosing the steps (114 atoms): 1,268 s on 16 vCPUs (AMD EPYC).", "rev-vdW-DF2 relaxation of a slab in our DFT code (96 atoms): 26 s on 16 vCPUs (AMD EPYC).", "rev-vdW-DF2 single point on a slab in our DFT code, with a search for lower electronic states, 3 runs (96 to 114 atoms): 18 to 648 s each on 16 vCPUs (AMD EPYC).", "r²SCAN+rVV10 single point on a slab in our DFT code, with a search for lower electronic states, 2 runs (96 to 114 atoms): 173 to 243 s each on 16 vCPUs (AMD EPYC).", "optB88-vdW single point on a slab in our DFT code, with a search for lower electronic states, 2 runs (96 to 114 atoms): 42 to 87 s each on 16 vCPUs (AMD EPYC).", "RPBE single point on a slab in our DFT code, with a search for lower electronic states, 2 runs (96 to 114 atoms): 36 to 48 s each on 16 vCPUs (AMD EPYC).", "searches for saddles and their ends with a learned potential, and not DFT (114 atoms): 27 s on one shared H100.", "rev-vdW-DF2 force constants of an adsorbate by finite differences in our DFT code, 3 runs (114 atoms): 923 to 995 s each on 16 vCPUs (AMD EPYC)."]}